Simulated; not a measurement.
{"formula": "NbCr2", "space_group": "Fd-3m", "property": "magnetic order and moments", "units": {"net spin moment": "μB per formula unit", "spin moment of Nb": "μB", "spin moment of Cr": "μB"}, "notes": ["An atom's calculated moment is the spin within a sphere whose radius is about 0.4 of its shortest bond. That isn't what is measured: in an ionic crystal it leaves out part of the ion's spin, a tenth in one test. So no difference from a measured moment is worked out.", "The measured volume is a single paper's, mostly at room temperature, and other papers' can differ from it by 1 or 2%.", "A ground state's magnetic order is among collinear orders.", "A ground state's net spin moment is of the spins alone.", "A ground state's spin moment of Nb is of the spin within an atomic sphere.", "A ground state's spin moment of Cr is of the spin within an atomic sphere.", "A hybrid's magnetic order is among a few collinear orders from r²SCAN's search.", "The starting structure is a measured one from the Crystallography Open Database, with 6 atoms in the primitive cell.", "Each ground state has the lowest of a few collinear magnetic orders, which needn't be the real crystal's.", "A method without structure_from relaxed the crystal itself. Its time sums all of its runs on this crystal, with any search of magnetic orders. A method with structure_from starts from that ground state, whose runs its time leaves out, and so does one with relaxed_again_from, which then relaxes the crystal by its own method. Runs on elements and free atoms, which many crystals share, are mostly left out too. Machines differ, so like runs' times can differ severalfold. K-points are counted before symmetry."], "calculated": {"the local density approximation": [{"method": "LDA", "program": "our DFT code", "values": {"magnetic order": "none", "net spin moment": 0.0, "spin moment of Nb": 0.0, "spin moment of Cr": 0.0}, "volume_above_measured_percent": -6.7, "vCPU_hours": 0.36, "longest_run": "Our DFT code, LDA single point (12 atoms, 256 k-points, spin-polarised, light settings): 43 s on 4 vCPUs (Intel Xeon)"}], "GGAs": [{"method": "AM05", "program": "VASP 6.6.1", "values": {"magnetic order": "none", "net spin moment": 0.0, "spin moment of Nb": 0.0, "spin moment of Cr": 0.0}, "volume_above_measured_percent": -4.6}, {"method": "BLYP", "program": "our DFT code", "values": {"magnetic order": "none", "net spin moment": 0.0, "spin moment of Nb": 0.0, "spin moment of Cr": 0.0}, "volume_above_measured_percent": 2.0, "vCPU_hours": 0.39, "longest_run": "Our DFT code, BLYP single point (12 atoms, 256 k-points, spin-polarised, light settings): 70 s on 4 vCPUs (Intel Xeon)"}, {"method": "PBE", "program": "VASP 6.6.1", "values": {"magnetic order": "none", "net spin moment": 0.0, "spin moment of Nb": 0.0, "spin moment of Cr": 0.0}, "volume_above_measured_percent": -1.1}, {"method": "PBE", "program": "our DFT code", "values": {"magnetic order": "none", "net spin moment": 0.0, "spin moment of Nb": 0.0, "spin moment of Cr": 0.0}, "volume_above_measured_percent": -1.2, "vCPU_hours": 0.44, "longest_run": "Our DFT code, PBE single point (12 atoms, 256 k-points, spin-polarised, light settings): 60 s on 4 vCPUs (Intel Xeon)"}, {"method": "PBEsol", "program": "our DFT code", "values": {"magnetic order": "none", "net spin moment": 0.0, "spin moment of Nb": 0.0, "spin moment of Cr": 0.0}, "volume_above_measured_percent": -4.4, "vCPU_hours": 0.31, "longest_run": "Our DFT code, PBEsol single point (12 atoms, 216 k-points, spin-polarised, light settings): 47 s on 4 vCPUs (Intel Xeon)"}, {"method": "PBEsol", "program": "VASP 6.6.1", "values": {"magnetic order": "none", "net spin moment": 0.0, "spin moment of Nb": 0.0, "spin moment of Cr": 0.0}, "volume_above_measured_percent": -4.3}, {"method": "revPBE", "program": "our DFT code", "values": {"magnetic order": "none", "net spin moment": 0.0, "spin moment of Nb": 0.0, "spin moment of Cr": 0.0}, "volume_above_measured_percent": 0.1, "vCPU_hours": 0.45, "longest_run": "Our DFT code, revPBE single point (12 atoms, 216 k-points, spin-polarised, light settings): 66 s on 4 vCPUs (Intel Xeon)"}, {"method": "RPBE", "program": "our DFT code", "values": {"magnetic order": "none", "net spin moment": 0.0, "spin moment of Nb": 0.0, "spin moment of Cr": 0.0}, "volume_above_measured_percent": 0.6, "vCPU_hours": 0.48, "longest_run": "Our DFT code, RPBE single point (12 atoms, 256 k-points, spin-polarised, light settings): 65 s on 4 vCPUs (Intel Xeon)"}], "GGAs with dispersion forces": [{"method": "BEEF-vdW", "program": "VASP 6.6.1", "values": {"magnetic order": "none", "net spin moment": 0.0, "spin moment of Nb": 0.0, "spin moment of Cr": 0.0}, "volume_above_measured_percent": -0.7}, {"method": "optB86b-vdW", "program": "VASP 6.6.1", "values": {"magnetic order": "none", "net spin moment": 0.0, "spin moment of Nb": 0.0, "spin moment of Cr": 0.0}, "volume_above_measured_percent": -3.1}, {"method": "optB88-vdW", "program": "VASP 6.6.1", "values": {"magnetic order": "none", "net spin moment": 0.0, "spin moment of Nb": 0.0, "spin moment of Cr": 0.0}, "volume_above_measured_percent": -1.9}, {"method": "PBE+D3", "program": "our DFT code", "values": {"magnetic order": "none", "net spin moment": 0.0, "spin moment of Nb": 0.0, "spin moment of Cr": 0.0}, "volume_above_measured_percent": -4.1, "vCPU_hours": 0.42, "longest_run": "Our DFT code, PBE+D3 single point (12 atoms, 216 k-points, spin-polarised, light settings): 60 s on 4 vCPUs (Intel Xeon)"}, {"method": "rev-vdW-DF2", "program": "VASP 6.6.1", "values": {"magnetic order": "none", "net spin moment": 0.0, "spin moment of Nb": 0.0, "spin moment of Cr": 0.0}, "volume_above_measured_percent": -2.9}, {"method": "revPBE+D3", "program": "our DFT code", "values": {"magnetic order": "none", "net spin moment": 0.0, "spin moment of Nb": 0.0, "spin moment of Cr": 0.0}, "volume_above_measured_percent": -5.4, "vCPU_hours": 0.32, "longest_run": "Our DFT code, revPBE+D3 single point (12 atoms, 256 k-points, spin-polarised, light settings): 51 s on 4 vCPUs (Intel Xeon)"}, {"method": "rVV10", "program": "VASP 6.6.1", "values": {"magnetic order": "none", "net spin moment": 0.0, "spin moment of Nb": 0.0, "spin moment of Cr": 0.0}, "volume_above_measured_percent": 0.4}, {"method": "vdW-DF-cx", "program": "VASP 6.6.1", "values": {"magnetic order": "none", "net spin moment": 0.0, "spin moment of Nb": 0.0, "spin moment of Cr": 0.0}, "volume_above_measured_percent": -4.1}, {"method": "vdW-DF2", "program": "VASP 6.6.1", "values": {"magnetic order": "none", "net spin moment": 0.0, "spin moment of Nb": 0.0, "spin moment of Cr": 0.0}, "volume_above_measured_percent": 3.9}, {"method": "vdW-DF3-opt2", "program": "VASP 6.6.1", "values": {"magnetic order": "none", "net spin moment": 0.0, "spin moment of Nb": 0.0, "spin moment of Cr": 0.0}, "volume_above_measured_percent": -3.2}], "meta-GGAs": [{"method": "LAK", "program": "VASP 6.6.1", "qualified_as": {"net spin moment": "in its own antiferromagnetic order"}, "values": {"magnetic order": "antiferromagnetic", "net spin moment": 0.0, "spin moment of Nb": 0.0, "spin moment of Cr": 2.46}, "volume_above_measured_percent": 10.7}, {"method": "MS2", "program": "VASP 6.6.1", "values": {"magnetic order": "none", "net spin moment": 0.0, "spin moment of Nb": 0.0, "spin moment of Cr": 0.0}, "volume_above_measured_percent": -3.3}, {"method": "revTPSS", "program": "VASP 6.6.1", "values": {"magnetic order": "none", "net spin moment": 0.0, "spin moment of Nb": 0.0, "spin moment of Cr": 0.0}, "volume_above_measured_percent": -3.6}, {"method": "r²SCAN", "program": "our DFT code", "values": {"magnetic order": "none", "net spin moment": 0.0, "spin moment of Nb": 0.0, "spin moment of Cr": 0.0}, "volume_above_measured_percent": -2.6, "vCPU_hours": 1.8, "longest_run": "Our DFT code, r²SCAN relaxation (12 atoms, 192 k-points, spin-polarised, 10 steps): 91 s on 16 vCPUs (AMD EPYC)"}, {"method": "r²SCAN", "program": "VASP 6.6.1", "values": {"magnetic order": "none", "net spin moment": 0.0, "spin moment of Nb": 0.0, "spin moment of Cr": 0.0}, "volume_above_measured_percent": -2.4}, {"method": "r²SCAN", "program": "ABINIT 10.8.3", "values": {"magnetic order": "none", "net spin moment": 0.0, "spin moment of Nb": 0.0, "spin moment of Cr": 0.0}, "volume_above_measured_percent": -2.7}, {"method": "r²SCAN+D3", "program": "our DFT code", "values": {"magnetic order": "none", "net spin moment": 0.0, "spin moment of Nb": 0.0, "spin moment of Cr": 0.0}, "volume_above_measured_percent": -3.8, "vCPU_hours": 2.0, "longest_run": "Our DFT code, r²SCAN+D3 single point (12 atoms, 256 k-points, spin-polarised, light settings): 2.1 min on 4 vCPUs (Intel Xeon)"}, {"method": "r²SCAN+D4", "program": "our DFT code", "values": {"magnetic order": "none", "net spin moment": 0.0, "spin moment of Nb": 0.0, "spin moment of Cr": 0.0}, "volume_above_measured_percent": -3.1, "vCPU_hours": 2.3, "longest_run": "Our DFT code, r²SCAN+D4 relaxation (12 atoms, 192 k-points, spin-polarised, 10 steps): 1.9 min on 16 vCPUs (AMD EPYC)"}, {"method": "r²SCAN+rVV10", "program": "our DFT code", "values": {"magnetic order": "none", "net spin moment": 0.0, "spin moment of Nb": 0.0, "spin moment of Cr": 0.0}, "volume_above_measured_percent": -3.2, "vCPU_hours": 5.5, "longest_run": "Our DFT code, r²SCAN+rVV10 relaxation (12 atoms, 192 k-points, spin-polarised, 10 steps): 6.7 min on 16 vCPUs (AMD EPYC)"}, {"method": "r²SCAN-L", "program": "VASP 6.6.1", "values": {"magnetic order": "none", "net spin moment": 0.0, "spin moment of Nb": 0.0, "spin moment of Cr": 0.0}, "volume_above_measured_percent": -1.8}, {"method": "SCAN", "program": "VASP 6.6.1", "values": {"magnetic order": "none", "net spin moment": 0.0, "spin moment of Nb": 0.0, "spin moment of Cr": 0.0}, "volume_above_measured_percent": -3.3}], "hybrid functionals": [{"method": "B3LYP", "program": "our DFT code", "values": {"magnetic order": "none", "net spin moment": 0.0, "spin moment of Nb": 0.0, "spin moment of Cr": 0.0}, "volume_above_measured_percent": -1.6, "vCPU_hours": 2.6, "longest_run": "Our DFT code, r²SCAN relaxation (12 atoms, 192 k-points, spin-polarised, 10 steps): 91 s on 16 vCPUs (AMD EPYC)"}, {"method": "HSE06", "program": "our DFT code", "qualified_as": {"magnetic order": "with moments that are too faint to trust"}, "values": {"magnetic order": "ferromagnetic", "net spin moment": 0.2, "spin moment of Nb": 0.03, "spin moment of Cr": 0.11}, "volume_above_measured_percent": -4.4, "vCPU_hours": 3.0, "longest_run": "Our DFT code, HSE06 relaxation (6 atoms, 5×5×5 k-mesh, spin-polarised, 4 steps): 2.0 min on 16 vCPUs (Intel Xeon)"}, {"method": "HSE06+D3", "program": "our DFT code", "qualified_as": {"magnetic order": "with moments that are too faint to trust"}, "values": {"magnetic order": "ferromagnetic", "net spin moment": 0.18, "spin moment of Nb": 0.01, "spin moment of Cr": 0.09}, "volume_above_measured_percent": -7.8, "vCPU_hours": 6.7, "longest_run": "Our DFT code, r²SCAN+rVV10 relaxation (12 atoms, 192 k-points, spin-polarised, 10 steps): 6.7 min on 16 vCPUs (AMD EPYC)"}, {"method": "HSEsol", "program": "our DFT code", "qualified_as": {"magnetic order": "with moments that are too faint to trust"}, "values": {"magnetic order": "ferromagnetic", "net spin moment": 0.16, "spin moment of Nb": 0.01, "spin moment of Cr": 0.08}, "volume_above_measured_percent": -6.4, "vCPU_hours": 3.2, "longest_run": "Our DFT code, HSEsol relaxation (6 atoms, 5×5×5 k-mesh, spin-polarised, 5 steps): 1.7 min on 16 vCPUs (AMD EPYC)"}, {"method": "PBE0", "program": "our DFT code", "values": {"magnetic order": "none", "net spin moment": 0.0, "spin moment of Nb": 0.0, "spin moment of Cr": 0.0}, "volume_above_measured_percent": -4.4, "vCPU_hours": 2.5, "longest_run": "Our DFT code, r²SCAN relaxation (12 atoms, 192 k-points, spin-polarised, 10 steps): 91 s on 16 vCPUs (AMD EPYC)"}, {"method": "r²SCAN0", "program": "our DFT code", "qualified_as": {"magnetic order": "its energy against the other sort of order wasn't established"}, "values": {"magnetic order": "ferrimagnetic", "net spin moment": 3.86, "spin moment of Nb": 1.62, "spin moment of Cr": 2.84}, "volume_above_measured_percent": 14.5, "vCPU_hours": 3.9, "longest_run": "Our DFT code, r²SCAN single point (6 atoms, 1,024 k-points, spin-polarised): 3.6 min on 4 vCPUs (Intel Xeon)"}, {"method": "r²SCANh", "program": "our DFT code", "qualified_as": {"magnetic order": "with moments that are too faint to trust"}, "values": {"magnetic order": "ferromagnetic", "net spin moment": 0.22, "spin moment of Nb": 0.01, "spin moment of Cr": 0.11}, "volume_above_measured_percent": -3.6, "vCPU_hours": 3.0, "longest_run": "Our DFT code, r²SCAN relaxation (12 atoms, 192 k-points, spin-polarised, 10 steps): 91 s on 16 vCPUs (AMD EPYC)"}]}, "without_a_value": [{"methods": ["PBE+U in our DFT code"], "why": "Our set-up doesn't run it: PBE+U's Hubbard U and elements' energies were fitted to oxides, and don't hold in an alloy."}, {"methods": ["OFR2 in VASP"], "why": "It gave no result. The electrons did not reach self-consistency."}]}